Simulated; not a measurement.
{"formula": "Li2Sr3Mg2Bi4", "space_group": "P-3m1", "property": "effective masses", "method": {"name": "r²SCAN+rVV10 without spin–orbit coupling or phonons, as the bare bands' conductivity masses, averaged over each edge's carriers at 300 K", "program": "The DFT code and BoltzTraP2 26.3.1", "known_error": "In our tests on two lead chalcogenides, of whose gaps spin–orbit coupling takes much, masses without it were about four times the measured ones or more."}, "notes": ["A carrier's mass is the harmonic mean over directions.", "The distance to the next band is the least at one k-point, among the states within 0.1 eV of the edge.", "The remaining notes are on the crystal's structure and ground state.", "The ground state's two gaps alone don't show whether spin–orbit coupling has inverted the bands.", "Without spin–orbit coupling, the gap in r²SCAN+rVV10 of a compound of Pb, Bi or Po can be far wider than the real one, as it is in PbTe and Bi₂Te₃.", "With spin–orbit coupling a gap in r²SCAN+rVV10 is usually too narrow, unless the bands are inverted, so it needn't be nearer the real one than the gap without."], "caution": "Some of these results are doubtful; see the notes after them.", "values": {"electron_mass_mₑ": 0.34, "electron_masses_by_direction_mₑ": {"in the ab plane": 0.25, "along c": 1.1}, "electron_density_of_states_mass_mₑ": 1.1, "effective_density_of_conduction_states_at_300_K_per_cm3": 2.8e+19, "conduction_bottom_at": "M", "distance_to_the_next_conduction_band_eV": 0.16, "hole_mass_mₑ": 0.42, "hole_masses_by_direction_mₑ": {"in the ab plane": 0.47, "along c": 0.34}, "hole_density_of_states_mass_mₑ": 0.67, "effective_density_of_valence_states_at_300_K_per_cm3": 1.4e+19, "valence_top_at": "Γ", "distance_to_the_next_valence_band_eV": 0.0}, "structure": {"cell": {"a": 4.831, "c": 16.479}, "sites": [["Li", "2d", "1/3", "2/3", 0.1289], ["Sr", "1a", 0, 0, 0], ["Sr", "2c", 0, 0, 0.2611], ["Mg", "2d", "1/3", "2/3", 0.561], ["Bi", "2d", "1/3", "2/3", 0.3814], ["Bi", "2d", "1/3", "2/3", 0.8702]], "relaxed_in": "r²SCAN+rVV10", "starting_structure": "a calculated one from the Alexandria database"}, "ground_state": {"method": "r²SCAN+rVV10", "program": "dft", "energy_above_hull_meV_per_atom": 8, "magnetic_order": "none"}, "notes_on_the_results": {"notes": ["Spin–orbit coupling, which is left out, takes much of HSE06's gap, so the real masses may be far from these, and even several times lighter.", "HSE06 puts the conduction bottom at Γ, so the electrons' masses may differ from these.", "Spin–orbit coupling may invert these bands, which would make these masses false."]}, "run_times": {"this_property": ["r²SCAN+rVV10 single point with band energies (11 atoms, 36 k-points, bands at 27 k-points): 17 s on 4 vCPUs (Intel Xeon).", "r²SCAN+rVV10 single point with band energies, 5 runs (11 atoms, 36 k-points): from 14 s (bands at 134 k-points) to 25 s (bands at 250 k-points) on 16 vCPUs, summing to 88 s.", "BoltzTraP2, band interpolation and Boltzmann transport (11 atoms, 7 bands, 630 irreducible k-points): 14 s on 4 vCPUs (Intel Xeon).", "Together these used 26 vCPU-minutes."]}}